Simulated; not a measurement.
{"formula": "As2Te2Se", "space_group": "R-3m", "property": "lattice thermal conductivity", "of": {"temperature_K": 300}, "method": {"name": "the phonons' Boltzmann equation with three-phonon, four-phonon and isotope scattering, and wave-like tunnelling between branches, on forces from r²SCAN+rVV10", "program": "The DFT code, phono3py 4.13 and FourPhonon 1.3, with our own scripts for the force constants", "known_error": "In our tests near 300 K, some in PBEsol, crystals that were too anharmonic for this method or had imaginary modes came out at 0.3 to 4 times the measured value."}, "notes": ["The crystal is taken as perfectly ordered, and any mixing of its elements on one kind of site, as in a solid solution, would usually lower the conductivity, and greatly if their masses differ widely.", "Wavevectors q are in the reciprocal axes of the conventional cell.", "The values leave out spin–orbit coupling.", "The remaining notes are on the crystal's structure and ground state.", "Without spin–orbit coupling, a narrow gap in r²SCAN+rVV10 of a compound of Sb, Te, Hg or Tl can be too wide as well as too narrow.", "With spin–orbit coupling a gap in r²SCAN+rVV10 is usually too narrow, so it needn't be nearer the real one than the gap without."], "caution": "Some of these results are doubtful; see the notes after them.", "values": {"conductivity_W_per_m_K": null}, "structure": {"cell": {"a": 3.954, "c": 29.543}, "sites": [["As", "6c", 0, 0, 0.3898], ["Te", "6c", 0, 0, 0.2221], ["Se", "3a", 0, 0, 0]], "relaxed_in": "r²SCAN+rVV10", "starting_structure": "a calculated one, made by putting other elements into a structure from the Materials Project or the Crystallography Open Database and relaxing it with the learned potential PET-OMat"}, "ground_state": {"method": "r²SCAN+rVV10", "program": "dft", "energy_above_hull_meV_per_atom": 2, "magnetic_order": "none"}, "notes_on_the_results": {"notes": ["The conductivity isn't settled, since at 300 K the calculated widths of its phonons are on average 11.7% of their frequencies, and we trust this perturbation theory only up to 8%. The fitted force constants give no imaginary phonon.", "Much of the heat would pass by tunnelling between modes, which this method overestimates in a crystal of weakly bound layers, chains or molecules. The solution itself came to 1.27 W/(m K), as a mean over directions. That and the figures below may be far off, and count as no values. In our tests, crystals that were too anharmonic mostly came out at 0.4 to 0.9 times their measured conductivities, but CuI at 4 times. The force constants were fitted to the forces in 114 randomly displaced supercells, with Born charges found by perturbation theory with r²SCAN.", "By direction, the solution came to 1.65 W/(m K) in the plane of a and b, and 0.49 along c. The lowest isn't settled, since much of it is tunnelling between modes, which this method overestimates across weakly bound layers or chains.", "The heat capacity is 1.51 MJ/(m³ K). In displacements as large as classical thermal motion's, the cubic forces are 18% of the harmonic ones. The strongest bonds set that figure, which says little of a loosely held atom. Over all the modes, most of which carry little heat, the phonons' widths are on average 11.7% of their frequencies. Four-phonon collisions make 13% of the scattering of those that carry the heat.", "Half of the heat is carried by phonons below 35 cm⁻¹, and nine tenths below 100, in a spectrum that reaches 222. Half is carried by free paths of over 16 nm, in modes that hold 1.0% of the heat capacity. Half is carried by phonons that are faster than 1.8 km/s, and half by those that live longer than 7.2 ps. These medians follow whichever modes still carry the heat, so more scattering can raise them.", "By frequency, in steps of 20 cm⁻¹ from zero, the shares of the heat are 22, 36, 16, 10, 6, 3, 2 and 2%, with 3% above 160. By branch, counted from the lowest at each wavevector, the first 6 carry 26, 23, 28, 3, 4 and 3%, and the other 9 together 14%.", "These are the 8 modes with the largest shares of the heat on this mesh of 2,601 wavevectors, each with its number of equivalent wavevectors, its frequency, speed and lifetime, and their joint share: branch 3 at q = (1/17, 0, 0), ×6, 23 cm⁻¹, 3.9 km/s, 11 ps, 2.8%; branch 1 at q = (1/17, 0, 0), ×6, 10 cm⁻¹, 1.9 km/s, 47 ps, 2.6%; branch 2 at q = (1/17, 0, 0), ×6, 14 cm⁻¹, 2.3 km/s, 25 ps, 2.1%; branch 3 at q = (1/17, 0, 1/3), ×6, 23 cm⁻¹, 3.7 km/s, 12 ps, 2.1%; branch 3 at q = (0, 0, 1/3), ×2, 9 cm⁻¹, 2.4 km/s, 110 ps, 2.1%; branch 3 at q = (0, 1/17, 1/3), ×6, 25 cm⁻¹, 3.8 km/s, 11 ps, 2.0%; branch 1 at q = (0, 1/17, 1/3), ×6, 11 cm⁻¹, 1.6 km/s, 56 ps, 1.8%; branch 1 at q = (1/17, 0, 1/3), ×6, 14 cm⁻¹, 2.0 km/s, 32 ps, 1.6%. The modes nearest Γ also stand for the longer waves that the mesh misses, so their shares, and those of the lowest frequencies, depend on the mesh.", "It would be 13% higher without four-phonon scattering, the same with one isotope of each element, and 1% lower by relaxation times, which treat every collision as resisting the flow. Tunnelling between modes gives 28% of it, or 0.35 W/(m K), which is left out of the shares of the heat above. Our own correction for the longest sound waves, which phono3py's mesh samples poorly, gives 7% of the conductivity. In grains of 100 nm, whose walls scatter every phonon, it is 1.09 W/(m K), or 86% as much. Of the heat in those grains, tunnelling aside, half is carried below 40 cm⁻¹ and nine tenths below 114, and the lowest three branches carry 72%. Tunnelling isn't calculated again for the mean values without four-phonon scattering, with one isotope of each element and in grains, but is held at 0.35 W/(m K).", "By the fitted force constants, the lowest optical mode at Γ is 51 cm⁻¹, moving the atoms mostly perpendicular to c, with 54% of its kinetic energy on Te and 46% on As; and the lowest mode of the waves that double the cell, at q = (0, 0, 3/2), is 15 cm⁻¹, moving the atoms mostly perpendicular to c, with 48% of its kinetic energy on Te, 39% on As and 14% on Se. Under 40 cm⁻¹ the fit can be off by tens of cm⁻¹, and can hide a weak instability.", "At 300 K its phonons are strongly damped. Heat then also shifts their frequencies, which is left out, and can change the value by a third or more.", "A separate calculation of its harmonic spectrum, by frozen waves, found no imaginary mode at its own wavevectors."]}, "run_times": {"this_property": ["Drawing of randomly displaced supercells: 1 s on 4 vCPUs (AMD EPYC).", "r²SCAN+rVV10 single point, 72 runs: from 6 s (20 atoms, 20 k-points) to 26 s (30 atoms, 36 k-points) on 16 vCPUs, summing to 14 min.", "r²SCAN+rVV10 single point, 46 runs: from 11 s (20 atoms, 2×2×2 k-mesh) to 33 s (25 atoms, 10 k-points) on 4 vCPUs (AMD EPYC), summing to 16 min.", "r²SCAN DFPT permittivity and Born charges with their ground state (5 atoms, 392 k-points, further k-points of its own for the field's response): 49 s on 16 vCPUs (AMD EPYC).", "phono3py and FourPhonon, phonon Boltzmann transport with three-phonon scattering and randomly sampled four-phonon processes, after a fit of force constants to given forces (5 atoms, 2,601 three-phonon q-points): 3.6 min on 16 vCPUs (Intel Xeon).", "Together these used 6.1 vCPU-hours."]}}